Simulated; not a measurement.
{"formula": "La3Cu3Au2", "space_group": "Cmcm", "property": "relaxed structure and formation energy", "method": {"name": "r²SCAN", "program": "our DFT code", "known_error": "On alloys and other crystals with few anions or none in our tests, it missed measured formation enthalpies by 0.05 eV per atom and volumes by 1.5% on average. Its competing phases and elements may have used any of our builds. Put on one zero, their energies agreed within 0.13 meV per atom in nine of ten, but about one magnetic run in fifty ended in another state."}, "notes": ["A learned potential took the relaxation's first steps, and DFT finished it. No distortion of lower symmetry was looked for, except any that an order of spins or orbitals brings, so the crystal may be unstable against one.", "The values with spin–orbit coupling rest on a further run, with no atom moved. All the others leave it out. In our tests on six compounds, our DFT code and VASP differed by 0.01 eV per atom on average in the coupling's effect on the formation energy.", "The hull is built from a list of measured and predicted phases of these elements, in the same method. Most of those were relaxed by a learned potential and then loosely by DFT, which in a few left the potential's cell as it was.", "In our tests the cohesive energies of 22 transition metals missed by 0.4 eV per atom on average, and a compound carries its elements' errors in proportion.", "The states at the Fermi level are averaged over about 0.1 eV.", "A label such as La1 counts that element's sites, in the structure's order.", "The formation energy is relative to double hcp La, fcc Cu and fcc Au.", "Our list of phases has no other structure of this formula, so none was compared."], "structure": {"cell": {"a": 4.425, "b": 10.763, "c": 15.682}, "sites": [["La", "4c", 0, 0.1152, 0.25], ["La", "8f", 0, 0.3867, 0.092], ["Cu", "4c", 0, 0.8291, 0.25], ["Cu", "8f", 0, 0.0903, 0.0469], ["Au", "8f", 0, 0.318, 0.612]], "relaxed_in": "r²SCAN", "before_relaxation": {"source": "a calculated one from the Alexandria database", "space_group": "Cmcm", "cell": {"a": 4.488, "b": 10.807, "c": 15.532}, "sites": [["La", "4c", 0, 0.1219, 0.25], ["La", "8f", 0, 0.3928, 0.0939], ["Cu", "4c", 0, 0.8382, 0.25], ["Cu", "8f", 0, 0.0952, 0.0445], ["Au", "8f", 0, 0.3118, 0.6101]]}}, "values": {"formation_energy_eV_per_atom": -0.485, "energy_above_hull_meV_per_atom": 48, "cohesive_energy_eV_per_atom": 4.28, "band_gap_eV": 0.0, "states_at_fermi_level_per_eV_per_atom": 0.73, "unenhanced_sommerfeld_coefficient_mJ_per_K2_per_mol_of_atoms": 1.72, "density_g_per_cm3": 8.9, "volume_Å3_per_atom": 23.34, "magnetic_order": "none", "formation_energy_with_spin_orbit_eV_per_atom": -0.502, "band_gap_with_spin_orbit_eV": 0.0, "states_at_fermi_level_with_spin_orbit_per_eV_per_atom": 0.7, "dimensions_of_bonding": 3, "is_polar": false, "nearest_neighbours_Å": {"Cu–Cu": 2.44, "Cu–Au": 2.63, "La–Cu": 3.08}, "neighbours": {"La1": "5 Cu (1 at 3.08, 2 at 3.19 and 2 at 3.20 Å), 4 Au at 3.18 Å and 2 La at 3.83 Å", "La2": "7 Cu at 3.11 to 3.38 Å, 4 Au (2 at 3.14, 1 at 3.19 and 1 at 3.28 Å) and 2 La at 3.78 and 3.83 Å", "Cu1": "2 Au at 2.68 Å (108° apart) and 7 La (1 at 3.08, 2 at 3.19 and 4 at 3.38 Å)", "Cu2": "1 Cu at 2.44 Å, 2 Au at 2.63 Å and 6 La at 3.11 to 3.27 Å", "Au": "3 Cu (2 at 2.63 and 1 at 2.68 Å) and 6 La at 3.14 to 3.28 Å"}, "lowest_mixture_of_other_formulas": [{"formula": "LaAu", "space_group": "Cmcm", "share_of_atoms": 0.5, "formation_energy_eV_per_atom": -0.9, "structure_is_from": "the Materials Project"}, {"formula": "LaCu2", "space_group": "P6/mmm", "share_of_atoms": 0.25, "formation_energy_eV_per_atom": -0.195, "structure_is_from": "the Materials Project"}, {"formula": "LaCu5", "space_group": "P6/mmm", "share_of_atoms": 0.25, "formation_energy_eV_per_atom": -0.137, "structure_is_from": "the Materials Project"}], "energy_above_that_mixture_meV_per_atom": 48}, "notes_on_the_results": {"notes": ["No lower state came from starting with parallel or opposed spins."]}, "run_times": {"relaxation_and_ground_state": ["The learned potential PET-MAD, first guess at the structure, which DFT may not use (16 atoms): 13 s on 4 vCPUs (AMD EPYC).", "Our DFT code, r²SCAN single point, 2 runs (16 atoms): 38 s (96 k-points, light settings) and 67 s (30 k-points, spin-polarised) on 4 vCPUs (Intel Xeon).", "Our DFT code, r²SCAN single point, 9 runs: from 9 s (16 atoms, 96 k-points, spin-polarised, light settings) to 91 s (32 atoms, 48 k-points, spin-polarised, light settings) on 16 vCPUs, summing to 5.5 min.", "Our DFT code, r²SCAN relaxation, 2 runs (16 atoms): 45 s (120 k-points, 6 steps) and 55 s (288 k-points, 4 steps) on 16 vCPUs (Intel Xeon).", "Our DFT code, r²SCAN single point with band energies (16 atoms, 120 k-points, bands at 150 k-points): 50 s on 16 vCPUs (Intel Xeon).", "Our DFT code, r²SCAN single point with density of states (16 atoms, 54 k-points, 432-point k-mesh for the density of states): 31 s on 16 vCPUs (Intel Xeon).", "Our DFT code, r²SCAN+SOC single point with density of states (16 atoms, 54 k-points, 432-point k-mesh for the density of states): 88 s on 16 vCPUs (Intel Xeon).", "Together these used 2.8 vCPU-hours."]}}